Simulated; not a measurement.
{"formula": "Ga2ThBr6", "space_group": "Pnnm", "property": "spin–orbit splittings at the band edges", "method": {"name": "r²SCAN with spin–orbit coupling", "program": "dft", "known_error": "In our tests on 11 semiconductors with no atom heavier than tellurium, r²SCAN's split-off energies were typically 5% under the measured ones (in Carrier and Wei, arXiv:cond-mat/0403409), while its gaps are usually too narrow, and its spin splittings have had only one test against measurement (Sakano et al., arXiv:1205.3005)."}, "notes": ["The bands, and so the gap, were made self-consistent with spin–orbit coupling, with no atom moved.", "The crystal has an inversion, which with time reversal keeps every level twofold, so no band's spins are split.", "Coordinates of k are in the reciprocal axes of the conventional cell.", "The remaining notes are on the crystal's structure and ground state.", "The gap of a halide in r²SCAN+rVV10 is typically 25 to 35% too narrow, by our tests."], "caution": "The crystal's structure or ground state is in some doubt; see the notes after the results.", "values": {"r²SCAN_gap_without_the_coupling_eV": 2.89, "r²SCAN_gap_with_the_coupling_eV": 2.8, "valence_top_at": "Γ", "conduction_bottom_at": "near k = (0.5, 0.42, 0.5)", "valence_spin_splitting_meV": 0, "valence_spin_splitting_coefficient_α_eV_Å": 0, "conduction_spin_splitting_meV": 0, "conduction_spin_splitting_coefficient_α_eV_Å": 0}, "structure": {"cell": {"a": 6.47, "b": 7.823, "c": 12.617}, "sites": [["Ga", "4e", 0, 0, 0.1669], ["Th", "2c", 0, 0.5, 0], ["Br", "4g", 0.2545, 0.2033, 0], ["Br", "8h", 0.2415, 0.6657, 0.1583]], "relaxed_in": "r²SCAN+rVV10", "starting_structure": "a calculated one from the Alexandria database"}, "ground_state": {"method": "r²SCAN+rVV10", "program": "dft", "energy_above_hull_meV_per_atom": 98, "magnetic_order": "none"}, "notes_on_the_results": {"notes": ["Without the coupling, neither edge is a threefold level that lies clear of the other bands, so no split-off energy is given.", "The remaining notes are on the crystal's structure and ground state.", "Another structure of this formula, one built by analogy with a form of In₂ThBr₆, in space group C2/c, lies 28 meV per atom below the crystal."]}, "run_times": {"this_property": ["r²SCAN single point, 2 runs (18 atoms): 18 s (18 k-points) and 34 s (72 k-points) on 4 vCPUs (Intel Xeon).", "r²SCAN single point with band energies, 2 runs (18 atoms, 18 k-points): 16 s (bands at 22 k-points) and 19 s (bands at 37 k-points) on 16 vCPUs (Intel Xeon).", "r²SCAN+SOC single point with band energies (18 atoms, 18 k-points, with a search for the band edges over many further k-points): 24 s on 16 vCPUs (Intel Xeon).", "Together these used 19 vCPU-minutes."]}}